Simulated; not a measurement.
{"formula": "Ba8As5H", "space_group": "I-4", "property": "orbital make-up of the electronic states", "method": {"name": "r²SCAN+rVV10, with Löwdin's projections of the states", "program": "our DFT code", "known_error": "In our tests on 61 crystals, our DFT code and VASP agreed within 0.05 eV on a centre and 1 point on a share nine times in ten, but another choice of orbitals often changes a share by 10 to 60% of itself, and typically moves a centre by 0.1 eV, or by 0.3 for an early metal's d and 0.7 for a metal's p."}, "notes": ["Our DFT code projects the states on free atoms' orbitals, made orthogonal by Löwdin's method, and our own script averages over energy, so counts and shares are approximate.", "A shell's centre is the mean energy of the middle 80% of its filled states, over all its element's atoms, and its marks are the means around their 10% and 90% points. Its count includes its share of the bonds, so a formally empty shell has one too.", "Energies are from the valence-band top, and states are counted down to −12 eV, or −17 for Ba 5p, As 4s and As 4p. A shell may have gaps between its marks, so its centre is a mean and needn't be a level. Weight in a distant band can pull a mark far out, and the centre too.", "The shares of the highest filled and the lowest empty state are means over any states that are degenerate with them. Those within 0.3 eV can differ, since a flatter band nearby can outweigh that state.", "The rest of the states lies in shells that aren't named, such as most elements' outer s, or in no orbital, as between the atoms. Most metals' empty p shells aren't projected on, so their neighbours' counts and shares take in part of that weight.", "The empty d shell of Ba is projected on for the shares, and not for the counts.", "The d shell of Ba is wide enough to take in part of the neighbours' states, so its weight in the filled states can be too high.", "These states are calculated without spin–orbit coupling, which would split Ba 5p.", "The remaining notes are on the crystal's structure and ground state.", "The gap in r²SCAN+rVV10 is typically 20 to 30% too narrow, by our tests."], "values": {"filled_shells": {"Ba 5p": {"electrons_per_atom": 6.0, "centre_eV": -13.17, "lower_mark_eV": -13.6, "upper_mark_eV": -12.7}, "As 4s": {"electrons_per_atom": 1.8, "centre_eV": -8.73, "lower_mark_eV": -9.8, "upper_mark_eV": -8.6}, "As 4p": {"electrons_per_atom": 5.0, "centre_eV": -0.81, "lower_mark_eV": -1.6, "upper_mark_eV": -0.2}, "H 1s": {"electrons_per_atom": 1.6, "centre_eV": -2.72, "lower_mark_eV": -2.8, "upper_mark_eV": -1.9}}, "shares_within_0.3_eV_of_the_valence_band_top_percent": {"As 4p": 74, "Ba 5d": 21, "the rest": 5}, "shares_within_0.3_eV_of_the_conduction_band_bottom_percent": {"Ba 5d": 86, "As 4p": 4, "As 4s": 1, "the rest": 9}, "shares_of_the_highest_filled_state_percent": {"As 4p": 79, "Ba 5d": 16, "the rest": 5}, "shares_of_the_lowest_empty_state_percent": {"Ba 5d": 94, "As 4p": 1, "H 1s": 1, "As 4s": 1, "the rest": 3}}, "structure": {"cell": {"a": 9.857, "c": 9.902}, "sites": [["Ba", "8g", 0.0698, 0.3143, 0.9339], ["Ba", "8g", 0.072, 0.1788, 0.3049], ["As", "2a", 0, 0, 0], ["As", "8g", 0.1278, 0.2469, 0.6224], ["H", "2c", 0, 0.5, 0.25]], "relaxed_in": "r²SCAN+rVV10", "starting_structure": "a calculated one from the Alexandria database"}, "ground_state": {"method": "r²SCAN+rVV10", "program": "our DFT code", "energy_above_hull_meV_per_atom": 18, "magnetic_order": "none"}, "notes_on_the_results": {"notes": ["The highest energy at which Ba 5p holds most of the states is −12.74 eV, and the next band begins 3.55 eV above that."]}, "run_times": {"this_property": ["Our DFT code, r²SCAN+rVV10 single point with density of states, 2 runs (14 atoms, 4×4×4 k-mesh, 8×8×8 k-mesh for the density of states): 39 s to 1.7 min each on 16 vCPUs.", "Of these, the runs added for the analysis of the shells (methods run: r²SCAN+rVV10) used 27 vCPU-minutes.", "Of these, the runs added for the analysis of the band edges (methods run: r²SCAN+rVV10) used 10 vCPU-minutes.", "A calculation may also rest on runs that weren't added for it."]}}